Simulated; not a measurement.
{"formula": "MgTiPd4Zn2", "space_group": "P4/mmm", "property": "optical response and colour of a metal", "method": {"name": "r²SCAN", "program": "dft", "known_error": "In our tests on 21 metals, its reflectance near 633 nm missed the measured one by 4 percentage points in the median, but by 19 to 28 in copper, TiN and AuAl₂, and in an earlier test by 38 in VN."}, "notes": ["The spectrum is that of independent particles, without local fields or spin–orbit coupling. The free electrons' damping isn't calculated, but taken as 0.1 eV. The transitions between bands are smeared by 0.1 eV, and their lifetimes, which would smooth peaks and dips, are left out.", "A reflectance is a flat surface's at normal incidence, and the colour is that of its mirror reflection in daylight. They and ε are means over polarisations. The film is free-standing and has that mean ε, and the sunlight is AM1.5G. The sphere is far smaller than the wavelength, and a value for a range is a mean over photon energy. The dip is the lowest clear local minimum from 390 to 750 nm, and its place is only rough.", "The lowest plasmon is taken as the first energy at which ε₁ rises through zero with an ε₂ under 2, or under 5 if that zero is sharp."], "structure": {"cell": {"a": 4.477, "c": 5.863}, "sites": [["Mg", "1a", 0, 0, 0], ["Ti", "1d", 0.5, 0.5, 0.5], ["Pd", "4i", 0, 0.5, 0.2514], ["Zn", "1b", 0, 0, 0.5], ["Zn", "1c", 0.5, 0.5, 0]], "relaxed_in": "r²SCAN", "starting_structure": "a calculated one from the Open Quantum Materials Database"}, "values": {"unscreened_plasma_energy_of_free_electrons_eV": 4.91, "least_unscreened_plasma_energy_over_polarisations_eV": 3.67, "polarisation_of_plasmon_and_onset": "across c", "lowest_plasmon_eV": null, "interband_onset_eV": null, "reflectance_percent": {"450 nm": 49, "550 nm": 59, "633 nm": 53, "650 nm": 53}, "permittivity_at_633_nm": {"ε1": 2.4, "ε2": 22}, "dip_in_reflectance": {"wavelength_nm": 420, "reflectance_percent": 47}, "interband_ε2": {"0.5 eV": 48, "0.75 eV": 31, "1 eV": 23, "1.25 eV": 18, "1.5 eV": 18, "2 eV": 22, "3 eV": 14, "5 eV": 5.5}, "colour_CIELAB": {"L*": 80, "a*": -5, "b*": 7, "C*": 8}, "sunlight_absorbed_by_an_opaque_piece_percent": 41, "daylight_through_a_10_nm_film_percent": 22, "width_of_hyperbolic_range_eV": 0.0, "absorption_of_a_small_sphere_in_water_um2_per_um3": {"400 to 700 nm": 16, "700 to 1350 nm": 6.5}, "mean_interband_ε2_from_800_to_2500_nm": 25}, "ground_state": {"method": "r²SCAN", "program": "dft", "energy_above_hull_meV_per_atom": 22, "magnetic_order": "none"}, "notes_on_the_results": {"notes": ["The free electrons' plasma energy is 4.91 eV (5.4 across c and 3.7 along c). The plasmon is given for light polarised across c, where the crystal conducts best. That polarisation's ε₁ first rises through zero at 1.48 eV, but with an ε₂ of 15 that is too damped to count as a plasmon. That polarisation has no plasmon up to 24 eV.", "Up to 8 eV, the mean ε₂ of the transitions between bands has local peaks of 23 at 2.1 eV and 6.3 at 5.8 eV. For light polarised across c, the ε₂ of the transitions between bands is already over 1 at 0.3 eV, the lowest energy that is looked at, so no onset is given.", "At 633 nm, depending on the polarisation, it reflects 55% across c and 50% along c, a contrast of 5 points.", "The absorption of a small sphere of it in water has no strong, clear peak between 0.5 and 5 eV, but rises to 93 μm² per μm³ by 5 eV. The sphere's plasmon needs ε₁ near −3.5 and a small ε₂.", "From 2.82 eV to 3.35 eV, ε₁ is negative for one polarisation and positive for another, and that is the widest of several such stretches. But to count as hyperbolic it has to be larger in size than ε₂ in both, and no such range is 0.05 eV wide. Within that stretch it comes nearest at 3.00 eV, where ε is 1.2 + 13i across c and −2.3 + 14i along c."]}, "run_times": {"this_property": ["r²SCAN single point with independent-particle optics (8 atoms, 490 k-points, 245-point k-mesh for the optics, 124 bands, k·p interpolation between the k-points): 70 s on 4 vCPUs (AMD EPYC)."]}}